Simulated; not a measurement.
{"formula": "Fr2GeF6", "space_group": "P-3m1", "property": "band gap", "method": {"name": "HSE06, without phonons or spin–orbit coupling, but for the values that name the coupling", "program": "dft"}, "notes": ["The change that spin–orbit coupling makes to the gap is from HSE06 made self-consistent with it.", "The remaining notes are on the crystal's structure and ground state.", "Nearly all the compounds of Fr from which the hull is built are copies of like elements' compounds, so a missing competing phase is likelier than usual."], "structure": {"cell": {"a": 6.276, "c": 5.084}, "sites": [["Fr", "2d", "1/3", "2/3", 0.3012], ["Ge", "1a", 0, 0, 0], ["F", "6i", 0.1374, 0.8626, 0.7986]], "relaxed_in": "r²SCAN", "starting_structure": "a guess, made by putting other elements into another crystal's structure, with its cell estimated from like compounds, by learned potentials and a fit to DFT's volumes"}, "values": {"band_gap_eV": 8.2, "gap_type": "direct", "valence_top_at": "Γ", "conduction_bottom_at": "Γ", "least_direct_gap_eV": 8.2, "band_gap_with_spin_orbit_eV": 7.67, "least_direct_gap_with_spin_orbit_eV": 7.67}, "ground_state": {"method": "r²SCAN", "program": "dft", "energy_above_hull_meV_per_atom": 10, "band_gap_eV": 6.88, "band_gap_with_spin_orbit_eV": 6.69, "magnetic_order": "none"}, "notes_on_the_results": {"notes": ["The remaining notes are on the crystal's structure and ground state.", "The crystal lies 10 meV per atom above another structure of this formula, one built by analogy with a form of Cs₂GeF₆, in space group Fm-3m."], "on_the_method": {"known_error": "In our tests on 19 halides to which it gave over 6 eV, HSE06 was 2 eV narrower than the measured gap on average."}}, "run_times": {"this_property": ["HSE06 single point with band energies (9 atoms, 36 k-points, bands at 2 k-points): 24 s on 16 vCPUs (Intel Xeon).", "HSE06 single point (9 atoms, 36 k-points): 9 s on 16 vCPUs (Intel Xeon).", "HSE06+SOC single point (9 atoms, 36 k-points): 3.0 min on 32 vCPUs (Intel Xeon).", "Together these used 1.7 vCPU-hours."]}}